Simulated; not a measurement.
{"formula": "EuFeOsP2", "space_group": "I-4m2", "property": "band gap", "method": {"name": "HSE06, without phonons or spin–orbit coupling", "program": "dft", "known_error": "In our tests HSE06 closed several narrow gaps, of up to 0.3 eV, and an optical one of 0.75 eV. A zero can also be false where the real crystal has a lower symmetry."}, "notes": ["The run keeps the crystal's symmetry, so it could miss a gap that needs orbitals or charges to order.", "The remaining notes are on the crystal's structure and ground state.", "r²SCAN puts europium's filled 4f states too high, which often closes a gap.", "r²SCAN can give a metal moments that are too large, or that the real one lacks, and can choose the wrong order."], "caution": "Some of these results are doubtful; see the notes after them.", "structure": {"cell": {"a": 3.844, "c": 11.669}, "sites": [["Eu", "2a", 0, 0, 0], ["Fe", "2c", 0, 0.5, 0.25], ["Os", "2d", 0, 0.5, 0.75], ["P", "4e", 0, 0, 0.3586]], "relaxed_in": "r²SCAN", "starting_structure": "a calculated one from the Open Quantum Materials Database"}, "values": {"band_gap_eV": 0.0}, "ground_state": {"method": "r²SCAN", "program": "dft", "energy_above_hull_meV_per_atom": 30, "band_gap_eV": 0.0, "band_gap_with_spin_orbit_eV": 0.0, "magnetic_order": "antiferromagnetic"}, "notes_on_the_results": {"notes": ["The moments change markedly in HSE06: one on Fe is 2.92 μB, against 2.03 μB in r²SCAN.", "The remaining notes are on the crystal's structure and ground state.", "The crystal's relaxation moved far from the starting structure.", "r²SCAN can make the volume of a compound of divalent Eu 5% too small. r²SCAN puts the magnetic metals Cr, Fe and Co too low in energy beside many of their compounds, so one that has been made can seem unstable, most of all where that element is among its competing phases.", "In its magnetic order, a distortion shifts atoms by up to 0.04 Å, which is averaged out in the structure that is given."]}, "run_times": {"this_property": ["HSE06 single point with band energies, 2 runs (20 atoms, 75 k-points, bands at 10 k-points, spin-polarised): 1.7 to 2.4 min each on 32 vCPUs (Intel Xeon).", "PBEsol+U single point, 2 runs (20 atoms, 8 k-points, spin-polarised): 12 to 15 s each on 4 vCPUs (Intel Xeon).", "PBEsol+U search for the lowest filling of the orbitals (20 atoms, 8 k-points, spin-polarised, light settings): 2.1 min on 4 vCPUs (Intel Xeon).", "Together these used 2.3 vCPU-hours."]}}